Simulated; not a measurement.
{"what": "Modifying a surface, as before an etch: added F, on bare NiAl(110)", "coverage": "1 F atom in the cell, which is 1.1 per nm², or 1/8 for each (1×1) cell of the unreconstructed face", "series": "The coverage changes, through 1, 4, 8, 12, 16 and 24 in the cell.", "method": "Plane-wave PAW DFT in our DFT code, with a smooth cutoff centred on 570 eV, a Γ-centred 3×3 mesh, a dipole correction, and Gaussian smearing of 0.2 eV, extrapolated to zero. Slabs and gases were relaxed in r²SCAN+rVV10. RPBE and rev-vdW-DF2 are single points on the r²SCAN+rVV10 structures and lattice, and of those only rev-vdW-DF2 has dispersion. The cell keeps the untreated lattice, so a modified layer can be strained. Energies have no zero-point, thermal or spin–orbit terms, and none is a barrier. Each slab's energy had a search for lower electronic states, spin-polarised ones included. Each gas is the lowest of a few shapes, in each functional's own lowest spin, which needn't be the measured ground state.", "starting_surface": "Al₃₂Ni₃₂, over 92.4 Å². The slab was cut from the bulk crystal, with 4 atomic layers. The lowest 2 are held at the bulk's places.", "search": "Basin hopping with short anneals, on the learned potentials PET-MAD-XS and PET-MAD-S (1.6), which have no spin, tried 5,175 structures, with the added atoms on the surface, in its bonds and beneath it. The lowest structures with other added elements were also tried here, first on a learned potential. The surface's own atoms could move, but none was added or lost. A structure didn't count if a molecule had come off, if two like added atoms had bonded, if one lay among the held atoms, or if it stood over 6 Å above the starting top. DFT calculated 5 of them and relaxed 5, with PET-MAD-S choosing the optimiser's steps. DFT ranked them without spin, apart from the few that had a search for lower states. The lowest in this cell needn't be the real surface's form, nor one that it can reach.", "known_errors": "This kind's check against measurements passed for structures, and missed for energies and levels. In r²SCAN+rVV10, 25 bond lengths of adatoms on metals, Si and Ge were off by a mean 1.3% (0.03 Å), and the commonest site was right in all 30 layers, though for I on Ni(100) the lowest structure was a rebuilt one, and not the measured overlayer. It overbound H, O, Cl and I on metals by a mean 12% of the bond to the free atom (0.41 eV in 14 cases, against a mark of 8%), and by 28% in the four with a halogen. On those 14, rev-vdW-DF2 erred by 12% and RPBE by 5%. They take the lowest calculated coverage, which can be below the measured one. In r²SCAN+rVV10, eight changes of a work function, ionisation energy or electron affinity were off by a mean 38% (0.51 eV, against a mark of 25%), and 11 of 12 measured signs were right. The largest error was 87% (2.6 eV), for O on diamond, where the search found a rebuilt layer that the real surface needn't have. Against nine measured enthalpies of reactions among main-group gases, the bare electronic energies were off by a mean 2% (0.16 eV) in r²SCAN+rVV10, 8% in RPBE, 5% in rev-vdW-DF2 and 2% in HSE06. Against four of tungsten's fluorides, which also lack spin–orbit coupling, r²SCAN+rVV10 overbound by a mean 7% (0.9 eV). Removal energies haven't been checked against measurements, and aren't etch rates. They can jump by several eV between coverages, with how well the hole heals. Of about 1,600 whose remaining atoms another calculation also reached, a fifth were over 10% lower with the rest in its lowest known form. RPBE's removal energies can be far below the others'. In one test each on Si, TiN and HfO₂, relaxing the slabs in RPBE at its own volume raised them by 1, 5 and 19% (up to 0.65 eV), which closed under a fifth of that difference. A second search, twice as hard and from another seed, ended over 0.05 eV a cell above or below the first in 3 of 78 plain overlayers, and in 33 of 76 rebuilt layers. Those 33 differed by a median 3% of the mean reaction energy (0.04 eV), and four by over 10%. On the same structures and one k-point, VASP differed from our DFT code by a mean 0.7% in both 173 reaction energies (0.01 eV) and 100 removal energies (0.03 eV).", "lowest_structure_in_r²SCAN+rVV10": "The added atoms lie on the surface, and break none of its back bonds.", "reaction_energies_eV (negative is downhill)": [{"reaction": "1/2 F₂(g) → F(surface)", "mean_from_the_starting_surface": {"r²SCAN+rVV10": -3.8, "RPBE": -3.42, "rev-vdW-DF2": -3.68}, "methods_on_its_sign": "they agree"}, {"reaction": "F(g) → F(surface)", "mean_from_the_starting_surface": {"r²SCAN+rVV10": -4.66, "RPBE": -4.39, "rev-vdW-DF2": -4.86}, "methods_on_its_sign": "they agree"}, {"reaction": "HF(g) → F(surface) + 1/2 H₂(g)", "mean_from_the_starting_surface": {"r²SCAN+rVV10": -0.98, "RPBE": -0.72, "rev-vdW-DF2": -0.97}, "methods_on_its_sign": "they agree"}], "taking_off_an_atom": {"about": "The energy to take one atom of the surface into the gas, alone or with ligands from within 5 Å. PET-MAD-S ranked up to 12 unlike atoms that have enough within that reach, mostly with only their own and the nearest others, and DFT relaxed what the easiest of those left behind. That had no further search, so each value is an upper bound on its reaction's energy in this cell. A lone atom was taken from a modified site. Bonds and moves are net changes, since a like atom can drop into the hole. Only these products were tried.", "from_the_starting_surface": [{"leaves_as": "Ni(g)", "its_unpaired_electrons_in_r²SCAN+rVV10": 2, "energy_eV": {"r²SCAN+rVV10": 5.87, "RPBE": 5.21, "rev-vdW-DF2": 5.91}, "methods_on_the_sign": "they agree", "bonds_cut": {"Al–Ni": 6}, "atoms_tried": 1, "largest_move_of_the_rest_Å": 0.11}]}, "the_modified_layer": {"about": "All in r²SCAN+rVV10, as means over each group. For the surface's own atoms, two numbers are the values before and after the modification. Bonds are judged by distance. A back bond joins two of the starting surface's atoms, other than H and terminal groups, and counts as broken once it's 25% longer or another atom has gone into it. ICOHP (more negative for a stronger covalent bond, and not a bond energy) and the bond order ICOBI come from our DFT code's own, still provisional projection, and compare only between bonds of the same elements. Bader's charges are left out where their basins are in doubt. Löwdin's depend on the projection, and show only trends.", "added_atoms": [{"atoms": "1 F, bonded to 1 Al", "height_over_those_Å": 1.68, "Bader_charge_e": -0.89, "Löwdin_charge_e": -0.53, "F–Al": {"length_Å": 1.681, "ICOHP_eV": -6.78, "ICOBI": 0.56}}], "lowest_and_highest_added_atom_over_the_starting_top_Å": [1.9, 1.9], "mean_distance_to_the_nearest_like_added_atom_Å": {"F": 9.9}, "the_surface's_atoms": [{"atoms": "1 Al, bonded to 1 F of the added atoms", "rise_Å": 0.22, "Bader_charge_e": [1.51, 1.99], "change_of_Löwdin_charge_e": 0.54, "back_bonds_an_atom": {"before": 6.0, "kept": 6.0}, "kept_back_bonds": {"to": "Ni", "length_Å": [2.508, 2.593], "ICOHP_eV": [-1.42, -1.27], "ICOBI": [0.242, 0.193]}}], "broken_back_bonds_in_the_cell": 0}, "levels_eV": {"work_function_before_and_after": {"r²SCAN+rVV10": [4.87, 5.35], "RPBE": [4.62, 5.09], "rev-vdW-DF2": [4.89, 5.37]}, "its_change": {"r²SCAN+rVV10": 0.48, "RPBE": 0.47, "rev-vdW-DF2": 0.48}}, "other_structures": {"others_that_r²SCAN+rVV10_relaxed_to_within_0.01_to_0.2_eV_a_cell": 1, "some_with_other_sites_or_bonds (which needn't be the next lowest)": [{"r²SCAN+rVV10_energy_above_this_one_eV_a_cell": 0.02, "added_atoms": "1 F bonded to 2 Al. Broken bonds of the surface's own: 0."}, {"r²SCAN+rVV10_energy_above_this_one_eV_a_cell": 0.85, "added_atoms": "1 F bonded to 1 Al. Broken bonds of the surface's own: 6. New ones: 3."}]}, "structure": {"about": "Relaxed in r²SCAN+rVV10, in Cartesian Å, and without its 32 deepest atoms.", "cell": [[11.43, 0.0, 0.0], [-5.715, 8.082, 0.0], [0.0, 0.0, 26.0]], "added": ["F 1.47 6.07 10.04"], "others": ["Al 1.43 6.06 8.36", "Al -1.43 2.02 8.14", "Al 4.29 2.02 8.14", "Al -4.29 6.06 8.13", "Al -1.47 6.06 8.12", "Al 7.14 2.01 8.12", "Al 4.32 6.06 8.12", "Al 1.43 2.04 8.12", "Ni 5.72 4.03 7.93", "Ni 8.57 4.03 7.93", "Ni 0.00 0.01 7.93", "Ni 2.85 0.01 7.93", "Ni -0.05 4.03 7.91", "Ni 2.91 4.03 7.91", "Ni 5.67 0.01 7.91", "Ni 8.62 0.01 7.91", "Ni 2.84 6.06 6.07", "Ni 0.02 6.06 6.07", "Al 1.43 4.04 6.05", "Al 7.14 0.00 6.05", "Al 1.43 0.00 6.03", "Al 7.14 4.04 6.03", "Al -1.44 4.05 6.02", "Al -1.44 8.08 6.02", "Al 4.29 4.05 6.02", "Al 4.29 8.08 6.02", "Ni -2.86 6.06 6.00", "Ni 8.58 2.03 6.00", "Ni 2.86 2.02 6.00", "Ni -0.01 2.02 6.00", "Ni 5.71 2.03 6.00", "Ni 5.72 6.06 6.00"]}, "run_times": ["r²SCAN+rVV10 relaxation of the starting surface in our DFT code, with other functionals' single points (64 atoms): 1,199 s on 16 vCPUs (AMD EPYC).", "r²SCAN+rVV10 relaxations of a gas in our DFT code, with other functionals' single points, 5 runs (1 to 2 atoms): 29 to 1,851 s each on 8 vCPUs (AMD EPYC).", "relaxations with the treatment undone, on the learned potential PET-MAD-S (1.6): 17 s on 32 vCPUs (AMD EPYC).", "r²SCAN+rVV10 relaxations of the surfaces that products leave behind, in our DFT code, with other functionals' single points (63 atoms): 813 s on 32 vCPUs (Intel Xeon).", "basin hopping on the learned potentials PET-MAD-XS and PET-MAD-S (1.6), 2 runs (65 atoms): 448 to 544 s each on 16 vCPUs (AMD EPYC).", "r²SCAN+rVV10 relaxations of a coverage's candidates in our DFT code, with other functionals' single points (65 atoms): 1,524 s on 32 vCPUs (AMD EPYC).", "relaxations with a learned potential, and not DFT (65 atoms): 1 s on one shared H100.", "a look for atoms to remove, on the learned potential PET-MAD-S (1.6): 2 s on 32 vCPUs (Intel Xeon)."]}